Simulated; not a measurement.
{"formula": "Ca2Au3", "space_group": "Cmcm", "property": "relaxed structure and formation energy", "method": {"name": "r²SCAN", "program": "dft", "known_error": "On alloys and other crystals with few anions or none in our tests, it missed measured formation enthalpies by 0.05 eV per atom and volumes by 1.5% on average. Its competing phases and elements may have used any of our builds. Put on one zero, their energies agreed within 0.13 meV per atom in nine of ten, but about one magnetic run in fifty ended in another state."}, "notes": ["A learned potential took the relaxation's first steps, and DFT finished it. No distortion of lower symmetry was looked for, except any that an order of spins or orbitals brings, so the crystal may be unstable against one.", "The values with spin–orbit coupling rest on a further run, with no atom moved. All the others leave it out.", "The hull is built from a list of measured and predicted phases of these elements, in the same method. Most of those were relaxed by a learned potential and then loosely by DFT, which in a few left the potential's cell as it was.", "In our tests the cohesive energies of 22 transition metals missed by 0.4 eV per atom on average, and a compound carries its elements' errors in proportion.", "The states at the Fermi level are averaged over about 0.1 eV.", "A label such as Ca1 counts that element's sites, in the structure's order.", "The formation energy is relative to fcc Ca and fcc Au."], "structure": {"cell": {"a": 3.79, "b": 28.437, "c": 4.454}, "sites": [["Ca", "4c", 0, 0.0711, 0.25], ["Ca", "4c", 0, 0.7932, 0.25], ["Au", "4c", 0, 0.3781, 0.25], ["Au", "4c", 0, 0.473, 0.25], ["Au", "4c", 0, 0.6831, 0.25]], "relaxed_in": "r²SCAN", "before_relaxation": {"source": "a calculated one from the Alexandria database", "space_group": "Cmcm", "cell": {"a": 3.832, "b": 28.759, "c": 4.475}, "sites": [["Ca", "4c", 0, 0.0718, 0.25], ["Ca", "4c", 0, 0.793, 0.25], ["Au", "4c", 0, 0.3778, 0.25], ["Au", "4c", 0, 0.4727, 0.25], ["Au", "4c", 0, 0.6838, 0.25]]}}, "values": {"formation_energy_eV_per_atom": -0.782, "energy_above_hull_meV_per_atom": 29, "cohesive_energy_eV_per_atom": 3.67, "band_gap_eV": 0.0, "states_at_fermi_level_per_eV_per_atom": 0.37, "unenhanced_sommerfeld_coefficient_mJ_per_K2_per_mol_of_atoms": 0.87, "density_g_per_cm3": 9.29, "volume_Å3_per_atom": 24.0, "magnetic_order": "none", "formation_energy_with_spin_orbit_eV_per_atom": -0.778, "band_gap_with_spin_orbit_eV": 0.0, "states_at_fermi_level_with_spin_orbit_per_eV_per_atom": 0.4, "dimensions_of_bonding": 3, "is_polar": false, "nearest_neighbours_Å": {"Au–Au": 2.7, "Ca–Au": 3.0}, "neighbours": {"Ca1": "12 Au at 3.18 to 3.71 Å and 2 Ca at 3.79 Å", "Ca2": "7 Au (4 at 3.00, 2 at 3.07 and 1 at 3.13 Å) and 6 Ca (2 at 3.79 and 4 at 3.82 Å)", "Au1": "3 Au (1 at 2.70 and 2 at 2.83 Å) and 6 Ca (2 at 3.07 and 4 at 3.26 Å)", "Au2": "3 Au at 2.70 Å and 6 Ca (4 at 3.18 and 2 at 3.37 Å)", "Au3": "2 Au at 2.83 Å and 7 Ca (4 at 3.00, 1 at 3.13 and 2 at 3.71 Å)"}, "lowest_mixture_of_other_formulas": [{"formula": "Ca7Au10", "space_group": "Cmce", "share_of_atoms": 0.68, "formation_energy_eV_per_atom": -0.817, "structure_is_by_analogy": true}, {"formula": "Ca3Au5", "space_group": "P-62m", "share_of_atoms": 0.32, "formation_energy_eV_per_atom": -0.8, "structure_is_from": "Alexandria"}], "energy_above_that_mixture_meV_per_atom": 29}, "notes_on_the_results": {"notes": ["Another structure of this formula, one from Alexandria in space group Immm, lies 17 meV per atom below the crystal. That structure has a formation energy of −0.799 eV per atom and 23.1 Å³ per atom, and is listed with 5 atoms in its primitive cell. On its own mesh of k-points, that structure's gap is zero in r²SCAN.", "No lower state came from starting with parallel spins."]}, "run_times": {"relaxation_and_ground_state": ["The learned potential PET-MAD, first guess at the structure, which DFT may not use (10 atoms): 8 s on 4 vCPUs (AMD EPYC).", "r²SCAN single point, 4 runs (10 atoms): from 18 s (160 k-points, light settings) to 53 s (160 k-points, spin-polarised, light settings) on 4 vCPUs (Intel Xeon), summing to 2.4 min.", "r²SCAN single point (10 atoms, 495 k-points): 14 s on 16 vCPUs (Intel Xeon).", "r²SCAN relaxation, 2 runs (10 atoms, 6 steps): 13 s (160 k-points) and 41 s (495 k-points) on 16 vCPUs (Intel Xeon).", "r²SCAN single point with band energies (10 atoms, 336 k-points, bands at 179 k-points): 26 s on 16 vCPUs (Intel Xeon).", "r²SCAN single point with density of states (10 atoms, 100 k-points, 800-point k-mesh for the density of states): 22 s on 16 vCPUs (Intel Xeon).", "r²SCAN+SOC single point with density of states (10 atoms, 100 k-points, 800-point k-mesh for the density of states): 45 s on 16 vCPUs (Intel Xeon).", "Together these used 53 vCPU-minutes."]}}